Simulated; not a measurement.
{"material": "amorphous Ge₄₄Se₂₈Te₂₈", "family": "infrared chalcogenide glasses", "design": {"base": "Ge", "second": "Te", "second_percent": 28, "third": "Se", "third_percent": 28, "fourth": null, "fourth_percent": 0}, "nominal_atomic_percent": {"Ge": 44.0, "Se": 28.0, "Te": 28.0}, "method": "One cell of this glass, which learned potentials quenched from the melt and DFT then relaxed. One cell's values scatter about the glass's. The melts were cooled under a load, which was chosen to bring six trial glasses near their measured densities. So fast a quench leaves more disorder than a real glass has, and the composition may really crystallise or unmix. VASP then calculated the cells in r²SCAN+rVV10 at one k-point, without spin. A cell counts as relaxed if no force is over 0.15 eV/Å. A learned potential proposes how the ions follow a strain or a field, and directions in which it slides are pinned. That can leave one cell's modulus a fifth too high. The moduli are Voigt's averages, an upper bound. Neighbours are counted within 0.4 Å of the sum of their covalent radii but not across four-membered rings, and their means are over the atoms. The mean bond length averages each kind of bond's median. The formation energy is from the elements' crystals and molecules, whose runs had their own cutoff and k-meshes, with no correction. The electrons' responses are plain r²SCAN's. The spectrum is of independent electrons on a finer mesh, with the empty bands raised by HSE06's shift. Tauc's line is fitted where α is 100,000 to 400,000 per cm. The index is at 1550 nm, from that spectrum alone. The index leaves out the defects' absorption, below the Tauc gap or under 0.25 eV in r²SCAN. A nearly gapless cell's index can be a fifth from the others'.", "check_against_measurements": {"summary": "Against measurements on chalcogenide films and glasses, this method's mean error, and its root-mean-square error in a change, were: density 3% low and 4% (32 cases, and 1 with no value); Young's modulus 14% low and 20% (32 cases); index 7% high and 11% (18 cases); dielectric constant κ 4% high and 24% (8 cases, and 2 with no value); Tauc gap 22% low and 29% (27 cases). Over amorphous materials of all sorts, they were 1% high and 2% for 50 bond lengths, and 1% high and 13% for 53 coordination numbers. Between like materials the Tauc gap did no better than predicting no change. There were too few cases to judge dielectric constant κ. No formation energy or thermal conductivity was compared.", "properties": {"density": {"bar": "met", "least_change_taken_as_resolved": "10%"}, "Young's modulus": {"bar": "missed, with an error in a change of 20%, against a bar of 13% and 44% for predicting no change", "least_change_taken_as_resolved": "22%"}, "refractive index": {"bar": "missed, with an error in a change of 11%, against a bar of 3.5% and 22% for predicting no change", "least_change_taken_as_resolved": "13%"}, "mean bond length": {"bar": "missed, with an error in a change of 2.7% among films, against a bar of 2% and 22% for predicting no change", "least_change_taken_as_resolved": "4%"}, "mean coordination number": {"bar": "missed, with an error in a change of 13% (15% among films), against a bar of 10% and 69% for predicting no change", "least_change_taken_as_resolved": "17%"}}, "failed": {"Tauc gap, between like materials": "an error in a change of 29%, against a bar of 9% and 24% for predicting no change"}}, "atoms_in_the_cell": {"Ge": 44, "Se": 28, "Te": 28}, "density_g_per_cm3": 5.144, "youngs_modulus_gpa": 28.953, "mean_coordination": 2.9, "mean_bond_length_angstrom": 2.601, "formation_energy_ev_per_atom": -0.051, "static_dielectric_constant": 24.662, "refractive_index": 4.065, "tauc_gap_ev": 0.54, "bulk_modulus_gpa": 20.461, "shear_modulus_gpa": 11.451, "electronic_dielectric_constant": 12.896, "hse06_gap_between_levels_at_gamma_ev": 0.847, "failures": [], "structure_from_the_learned_potential": {"cubic_cell_side_angstrom": 14.216, "positions_angstrom": {"Ge": [[6.577, 6.934, 1.811], [3.631, 1.98, 2.16], [10.685, 3.035, 8.894], [10.533, 11.633, 0.129], [12.353, 4.484, 12.276], [11.108, 7.282, 5.922], [4.124, 7.831, 6.68], [10.64, 10.485, 7.43], [6.476, 10.186, 3.119], [10.681, 1.596, 5.643], [9.066, 5.499, 12.284], [0.48, 12.073, 7.592], [9.049, 11.511, 10.742], [11.546, 3.995, 0.426], [7.061, 3.194, 10.561], [5.861, 6.083, 9.005], [7.36, 13.398, 13.45], [2.049, 0.359, 1.021], [13.773, 9.49, 5.286], [1.509, 4.647, 6.668], [3.007, 0.585, 8.685], [5.592, 1.016, 13.415], [8.386, 4.116, 1.381], [13.359, 7.309, 13.358], [5.517, 9.953, 13.963], [13.807, 10.777, 0.839], [2.979, 11.13, 4.958], [7.148, 0.929, 7.717], [13.264, 1.207, 3.193], [4.655, 3.857, 5.473], [11.47, 10.603, 5.037], [9.608, 0.978, 2.175], [0.555, 13.983, 10.57], [12.204, 3.71, 6.818], [3.538, 11.048, 1.209], [12.394, 10.402, 11.404], [0.527, 3.091, 9.872], [4.939, 9.237, 10.043], [7.299, 9.701, 5.652], [1.819, 10.072, 12.303], [11.136, 12.878, 4.128], [5.904, 0.581, 4.689], [0.747, 4.095, 0.436], [6.714, 6.695, 12.36]], "Se": [[7.096, 7.957, 10.076], [6.082, 1.155, 9.837], [11.23, 2.679, 3.265], [5.772, 13.469, 6.83], [7.535, 8.632, 0.346], [4.337, 10.218, 6.688], [13.383, 11.974, 12.974], [11.632, 13.61, 1.901], [6.245, 5.042, 0.436], [3.5, 1.728, 4.551], [13.293, 5.367, 1.517], [9.073, 14.095, 4.478], [8.307, 11.021, 7.474], [0.49, 9.585, 7.409], [9.939, 5.925, 0.312], [3.409, 3.57, 7.64], [6.922, 2.592, 5.978], [3.525, 7.314, 8.946], [1.453, 9.673, 3.784], [11.053, 5.922, 10.905], [5.867, 1.455, 1.603], [13.204, 7.236, 4.81], [11.852, 9.94, 1.778], [12.601, 14.155, 5.5], [4.67, 11.957, 3.319], [10.339, 5.082, 5.943], [10.988, 8.208, 8.101], [1.979, 13.044, 5.744]], "Te": [[8.064, 12.264, 1.474], [2.508, 1.557, 11.227], [9.659, 13.698, 12.221], [13.805, 5.423, 8.297], [3.106, 4.414, 1.378], [14.163, 8.586, 10.864], [5.063, 4.675, 11.302], [0.773, 5.304, 12.269], [2.322, 12.127, 9.604], [14.179, 1.623, 0.051], [8.07, 5.76, 3.533], [2.538, 6.478, 5.117], [0.016, 3.578, 4.829], [11.797, 11.976, 9.376], [8.743, 2.855, 12.508], [3.586, 13.244, 13.601], [9.675, 8.798, 4.257], [12.352, 2.191, 10.961], [0.962, 12.588, 2.358], [8.326, 4.466, 8.736], [4.541, 8.203, 2.787], [6.627, 7.184, 6.369], [6.369, 11.457, 11.908], [9.715, 0.546, 8.281], [1.128, 8.694, 0.43], [4.013, 8.247, 12.45], [0.318, 1.06, 8.098], [10.141, 9.518, 12.345]]}}, "structure_relaxed_by_dft": {"cubic_cell_side_angstrom": 14.258, "positions_angstrom": {"Ge": [[6.526, 6.924, 1.86], [3.58, 1.892, 2.159], [10.787, 3.003, 8.717], [10.546, 11.683, 0.25], [12.285, 4.588, 12.296], [11.167, 7.309, 5.928], [4.159, 7.841, 6.701], [10.738, 10.5, 7.505], [6.4, 10.165, 3.095], [10.521, 1.621, 5.621], [9.004, 5.594, 12.412], [0.352, 12.123, 7.578], [9.185, 11.811, 10.784], [11.535, 4.026, 0.42], [7.137, 3.176, 10.594], [5.845, 6.017, 9.033], [7.423, 13.397, 13.542], [1.94, 0.345, 0.96], [13.812, 9.52, 5.316], [1.618, 4.59, 6.696], [3.034, 0.567, 8.706], [5.615, 0.976, 13.443], [8.436, 4.175, 1.512], [13.342, 7.361, 13.496], [5.535, 10.012, 14.083], [13.855, 10.786, 0.776], [2.947, 11.14, 5.006], [7.214, 0.881, 7.723], [13.406, 1.31, 3.364], [4.746, 3.835, 5.425], [11.555, 10.693, 5.131], [9.733, 0.988, 2.078], [0.492, 14.099, 10.633], [12.433, 3.729, 6.577], [3.458, 11.181, 1.23], [12.391, 10.397, 11.449], [0.503, 3.146, 9.945], [4.968, 9.214, 10.003], [7.42, 9.818, 5.671], [1.815, 10.137, 12.316], [11.193, 12.923, 4.091], [5.941, 0.448, 4.701], [0.698, 4.103, 0.401], [6.624, 6.709, 12.421]], "Se": [[7.112, 7.884, 10.147], [6.119, 1.154, 9.818], [11.281, 2.662, 3.246], [5.889, 13.401, 6.866], [7.53, 8.635, 0.454], [4.236, 10.235, 6.776], [13.381, 12.023, 12.988], [11.752, 13.629, 1.848], [6.281, 4.993, 0.503], [3.529, 1.694, 4.554], [13.319, 5.415, 1.519], [9.095, 14.087, 4.406], [8.435, 11.087, 7.556], [0.436, 9.638, 7.465], [9.948, 5.972, 0.389], [3.561, 3.531, 7.643], [7.033, 2.519, 5.952], [3.532, 7.265, 8.964], [1.442, 9.683, 3.808], [10.97, 6.081, 11.006], [5.813, 1.348, 1.615], [13.268, 7.26, 4.837], [11.933, 9.928, 1.762], [12.557, 0.032, 5.528], [4.615, 11.992, 3.366], [10.418, 5.116, 5.92], [11.016, 8.183, 8.125], [1.93, 13.055, 5.772]], "Te": [[8.092, 12.247, 1.553], [2.558, 1.556, 11.243], [9.803, 13.856, 12.491], [13.83, 5.375, 8.227], [3.125, 4.286, 1.208], [14.183, 8.601, 10.922], [5.093, 4.626, 11.348], [0.703, 5.405, 12.321], [2.152, 12.148, 9.643], [14.127, 1.655, 0.011], [8.034, 5.838, 3.633], [2.635, 6.41, 5.099], [0.354, 3.698, 4.556], [11.854, 12.029, 9.434], [8.747, 2.925, 12.62], [3.541, 13.28, 13.613], [9.741, 8.888, 4.3], [12.299, 2.296, 10.979], [0.962, 12.578, 2.343], [8.418, 4.405, 8.726], [4.444, 8.18, 2.752], [6.708, 7.316, 6.46], [6.475, 11.434, 11.983], [9.77, 0.474, 8.317], [1.165, 8.71, 0.437], [4.002, 8.355, 12.451], [0.35, 1.141, 8.112], [10.059, 9.625, 12.253]]}}, "run_times": ["melt and quench on a learned NEP in LAMMPS, and an anneal on PET-MAD-S 1.6, 6 runs (100 atoms): 784 to 940 s each on 4 vCPUs (Intel Xeon).", "r²SCAN+rVV10 relaxation in VASP, 6 runs (100 atoms): 382 to 1,111 s each on 16 vCPUs (AMD EPYC, Intel Xeon).", "r²SCAN response to a field in VASP, 3 runs (100 atoms): 2,165 to 3,390 s each on 16 vCPUs (AMD EPYC).", "r²SCAN+rVV10 force constants in VASP, 3 runs (100 atoms): 439 to 622 s each on 16 vCPUs (AMD EPYC, Intel Xeon).", "r²SCAN+rVV10 elastic constants in VASP, 6 runs (100 atoms): 627 to 1,160 s each on 16 vCPUs (AMD EPYC, Intel Xeon).", "HSE06 levels in VASP, 4 runs (100 atoms): 150 to 228 s each on 16 vCPUs (AMD EPYC).", "r²SCAN optical spectrum in VASP, 4 runs (100 atoms): 465 to 1,171 s each on 16 vCPUs (AMD EPYC).", "r²SCAN response to a field in VASP, with no result: 66 s on 16 vCPUs (Intel Xeon)."]}